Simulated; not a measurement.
{"formula": "Cs2ReCl6", "space_group": "Fm-3m", "property": "lattice thermal conductivity", "of": {"temperature_K": 600}, "method": {"name": "the phonons' Boltzmann equation with three-phonon, four-phonon and isotope scattering but none by spins, and wave-like tunnelling between branches, on forces from r²SCAN+rVV10", "program": "The DFT code, phono3py 4.13 and FourPhonon 1.3, with our own scripts for the force constants", "known_error": "In our tests near 300 K, some in PBEsol, crystals that were too anharmonic for this method or had imaginary modes came out at 0.3 to 4 times the measured value."}, "notes": ["Wavevectors q are in the reciprocal axes of the conventional cell.", "The values leave out spin–orbit coupling.", "The remaining notes are on the crystal's structure and ground state.", "Without a U, the gap in r²SCAN+rVV10 of a compound with moments on an open d shell can be several times too narrow.", "The magnetic orders were compared without spin–orbit coupling, which is strong on Re, and can change which is lowest.", "r²SCAN+rVV10 can choose the wrong magnetic order, or give one to a crystal that really has none."], "caution": "Some of these results are doubtful; see the notes after them.", "values": {"conductivity_W_per_m_K": null}, "structure": {"cell": {"a": 10.168}, "sites": [["Cs", "8c", 0.25, 0.25, 0.25], ["Re", "4a", 0, 0, 0], ["Cl", "24e", 0.233, 0, 0]], "relaxed_in": "r²SCAN+rVV10", "starting_structure": "a measured one from the Crystallography Open Database"}, "ground_state": {"method": "r²SCAN+rVV10", "program": "dft", "energy_above_hull_meV_per_atom": 0, "magnetic_order": "antiferromagnetic"}, "notes_on_the_results": {"notes": ["The conductivity isn't settled, since in displacements as large as thermal motion's at 600 K the cubic forces are 31.0% of the harmonic ones, and we trust force constants of the lattice at rest only up to 30%. The fitted force constants give no imaginary phonon.", "Its phonons' widths are on average 11.7% of their frequencies, where we trust this perturbation theory only up to 8%. Without four-phonon scattering, whose calculated rates are unsure once they are so high, the mean width would be 6.9%. The solution itself came to 0.46 W/(m K), as a mean over directions. That and the figures below may be far off, and count as no values. In our tests, crystals that were too anharmonic mostly came out at 0.4 to 0.9 times their measured conductivities, but CuI at 4 times. The force constants were fitted to the forces in 28 randomly displaced supercells, with Born charges found by perturbation theory with PBEsol+U, on the crystal as relaxed in that, with a U of 2.5 eV on Re.", "The forces are those of the antiferromagnetic state that was calculated, at 0 K. Its spins then have less symmetry than the crystal, so the fit averages the force constants over their domains, and misses the harmonic forces by 0.7%. Heat that the spins carry is left out, and so is their scattering of phonons. That scattering would lower the lattice's part, above all where the spins are disordered. In our test at 300 K, MnF₂, MnO and MnTe, and NiO and Fe₂O₃ with a U, came out at 0.7 to 1.4 times their measured conductivities, but Cr₂O₃ at 3.4 times.", "The heat capacity is 1.40 MJ/(m³ K). In displacements as large as classical thermal motion's, the cubic forces are 31% of the harmonic ones. The strongest bonds set that figure, which says little of a loosely held atom. Over all the modes, most of which carry little heat, the phonons' widths are on average 11.7% of their frequencies, and would be 6.9% without four-phonon scattering. Four-phonon collisions make 24% of the scattering of those that carry the heat.", "Half of the heat is carried by phonons below 27 cm⁻¹, and nine tenths below 49, in a spectrum that reaches 340 and whose widest gap runs from 178 to 286. Half is carried by free paths of over 6.6 nm, in modes that hold 1.3% of the heat capacity. Half is carried by phonons that are faster than 1.4 km/s, and half by those that live longer than 3.8 ps. These medians follow whichever modes still carry the heat, so more scattering can raise them.", "By frequency, in steps of 10 cm⁻¹ from zero, the shares of the heat are 7, 24, 22, 20, 17, 2, 2 and 1%, with 4% above 80. By branch, counted from the lowest at each wavevector, the first 6 carry 28, 29, 34, 0, 1 and 2%, and the other 21 together 6%.", "These are the 8 modes with the largest shares of the heat on this mesh of 1,331 wavevectors, each with its number of equivalent wavevectors, its frequency, speed and lifetime, and their joint share: branch 3 at q = (1/11, 1/11, 1/11), ×8, 14 cm⁻¹, 2.6 km/s, 14 ps, 4.9%; branch 3 at q = (2/11, 0, 0), ×6, 14 cm⁻¹, 2.4 km/s, 23 ps, 4.5%; branch 3 at q = (3/11, 1/11, 1/11), ×24, 25 cm⁻¹, 2.4 km/s, 5.3 ps, 3.3%; branch 1 at q = (2/11, 2/11, 0), ×12, 10 cm⁻¹, 1.2 km/s, 32 ps, 2.8%; branch 1 at q = (3/11, 1/11, 1/11), ×24, 14 cm⁻¹, 1.5 km/s, 10 ps, 2.7%; branch 1 at q = (1/11, 1/11, 1/11), ×8, 7 cm⁻¹, 1.4 km/s, 28 ps, 2.5%; branch 2 at q = (1/11, 1/11, 1/11), ×8, 7 cm⁻¹, 1.4 km/s, 28 ps, 2.5%; branch 3 at q = (5/11, 3/11, 1/11), ×48, 41 cm⁻¹, 1.8 km/s, 3.8 ps, 2.4%. The modes nearest Γ also stand for the longer waves that the mesh misses, so their shares, and those of the lowest frequencies, depend on the mesh. The four-phonon rates are sampled at random, so the lifetime and share of a mode that is scattered mostly that way can be far off.", "It would be 33% higher without four-phonon scattering, the same with one isotope of each element, and 2% lower by relaxation times, which treat every collision as resisting the flow. Tunnelling between modes gives 25% of it, or 0.12 W/(m K), which is left out of the shares of the heat above. Our own correction for the longest sound waves, which phono3py's mesh samples poorly, gives 7% of the conductivity. In grains of 100 nm, whose walls scatter every phonon, it is 0.42 W/(m K), or 91% as much. That includes 0.12 W/(m K) of tunnelling, which was calculated again with the walls' scattering added to the modes' widths. Of the heat in those grains, tunnelling aside, half is carried below 30 cm⁻¹ and nine tenths below 52, and the lowest three branches carry 90%. Tunnelling isn't calculated again for the mean values without four-phonon scattering and with one isotope of each element, but is held at 0.12 W/(m K).", "By the fitted force constants, the lowest optical mode at Γ is 57 cm⁻¹, with 98% of its kinetic energy on Cs; and the lowest mode of the waves that double the cell, at L, is 29 cm⁻¹, moving the atoms mostly across the wavevector, with 36% of its kinetic energy on Cs, 33% on Re and 31% on Cl. Under 40 cm⁻¹ the fit can be off by tens of cm⁻¹, and can hide a weak instability. A mode can be low because its atoms are heavy, so these shares needn't show which atom is held most loosely.", "At 600 K its phonons are strongly damped. Heat then also shifts their frequencies, which is left out, and can change the value by a third or more.", "A separate calculation of its harmonic spectrum, by frozen waves, found no imaginary mode at its own wavevectors."]}, "run_times": {"this_property": ["Drawing of randomly displaced supercells: 1 s on 4 vCPUs (Intel Xeon).", "r²SCAN+rVV10 single point, 32 runs (spin-polarised): from 16 s (54 atoms, 4 k-points) to 1.9 min (90 atoms, 12 k-points) on 16 vCPUs (AMD EPYC), summing to 20 min.", "PBEsol+U single point, 2 runs (18 atoms, spin-polarised): 13 s (36 k-points) and 29 s (72 k-points) on 4 vCPUs (AMD EPYC).", "PBEsol+U relaxation (18 atoms, 36 k-points, spin-polarised, 5 steps): 13 s on 16 vCPUs (AMD EPYC).", "PBEsol+U single point with band energies, 2 runs (18 atoms, 72 k-points, spin-polarised): 14 s (bands at 29 k-points) and 14 s (bands at 13 k-points) on 16 vCPUs (AMD EPYC).", "PBEsol+U DFPT permittivity and Born charges with their ground state (18 atoms, 36 k-points, further k-points of its own for the field's response, spin-polarised): 31 s on 16 vCPUs (AMD EPYC).", "phono3py and FourPhonon, phonon Boltzmann transport with three-phonon scattering and randomly sampled four-phonon processes, after a fit of force constants to given forces (9 atoms, 1,331 three-phonon q-points): 81 s on 16 vCPUs (AMD EPYC).", "Together these used 6.2 vCPU-hours."]}}